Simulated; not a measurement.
{"film": "organosilicate glass (SiCOH) with one methyl group to each Si", "guest": "Y", "charge": "+1", "method": "Plane-wave PAW DFT in our DFT code, at Γ, in fixed periodic cells with one added atom of the guest. Many starts were proposed by a learned potential, and r²SCAN found every structure here, with a cutoff of 330 eV, coarse grids and a held total spin. Energies are single points at those structures, with a free spin and the program's search for lower electronic states, in r²SCAN, r²SCAN+rVV10 and PBEsol at 570 eV, and in HSE06 and DD-PBE0 at 510 eV. (The cutoffs are smooth, and the program's warnings quote their upper ends, 10% higher.) Another method may prefer another site, spin or path than r²SCAN's. DD-PBE0 is PBE0 with 1/ε∞ of exact exchange, here 0.47. A full shell with a wide gap was tested for a magnetic state only in r²SCAN. There is no spin–orbit coupling, and no thermal or zero-point term. A cell's highest filled and lowest empty Kohn–Sham levels are given where they lie at the guest, shifted for its images, which can put them outside the gap.", "cells": "The film is modelled by 5 periodic cells, with no surface, which were chosen from 12 for a low energy and a wide gap. Each was built from chosen groups, with no dangling bond, by Wooten, Winer and Weaire's bond switching on our own rough springs, at a chosen 1.3 g/cm³, so its chemistry is assumed, and a deposited film has more defects. The learned potential PET-MAD-S 1.6 then relaxed each, with or without a brief anneal, and kept whichever of 70 or more local disturbances lowered it, and r²SCAN+rVV10 relaxed it to zero stress. This record uses 3 of them.", "check_against_measurements": "This film and charge haven't been checked. In the method's main check, which it missed, singly charged ions' barriers in SiO₂ and As₂Se₃ were about a quarter too low. Six looser comparisons were from 56% too low to 31% too high, and four disputed or doubtful measurements were missed by factors of 2 to 9.", "known_errors": "Cells' barriers scatter by a median 21% of their mean. A missed chain leaves a barrier too high, and a missed site too low. Searched twice as hard from another seed, 11 barriers under 2.8 eV moved by a mean of 7% (37% at worst). Higher ones are usually too high: 11 moved by a mean of 12% (39% at worst), mostly downwards. The RPA, at r²SCAN's structures, differed from 113 full shells' barriers by a mean of 4%, and VASP's r²SCAN from 14 barriers by 1%. In cells four times as large, 9 barriers at charge +1 moved by a mean of 1.4%, and 3 other saddles weren't found again. Real films have rarer and deeper traps, and other defects, than a few small cells do.", "film_alone": {"atoms_in_a_cell": {"Si": 22, "C": 22, "O": 33, "H": 66}, "density_g_per_cm3": 1.5, "r²SCAN_permittivity_at_Γ_as_a_median_of_three_cells": {"static": 3.07, "optical": 2.14}, "gap_at_Γ_eV": {"r²SCAN": 6.06, "r²SCAN+rVV10": 5.91, "PBEsol": 5.47, "HSE06": 6.88, "DD-PBE0": 9.55}}, "definitions": "A cell's barrier is the highest top on the lowest chain of hops found that takes the guest from its lowest site to a site at least 10 Å away, and counts from the lowest site. The search, in r²SCAN, pulled the guest from the low sites in many directions, ran elastic bands between some of them, converged the saddles that mattered, and relaxed to both sides of each. The other methods were run only at the first site and r²SCAN's one or two highest tops, so they can miss their own highest. It's that atom's own barrier, with no field and no other defect. The charge is the whole cell's, and the barrier has no correction for its images. The film's strain energy is that of its atoms as they stand, with the guest taken away, over the untouched film. Its lasting change compares the last site with the first, each emptied and relaxed. Two of the film's atoms count as bonded up to 0.33 Å over their covalent radii's sum, unless both are Si, Ge, B or P and they share two or more N, O or C neighbours. A bond is listed as broken or made only if their distance also changes by over 0.5 Å, and a metal's contacts with metals, Si or Ge aren't listed.", "this_charge's_mean_energy_over_the_stablest_at_mid-gap_eV": {"r²SCAN": 0.0, "HSE06": 0.0}, "mean_barrier_eV": {"r²SCAN": 4.68, "r²SCAN+rVV10": 4.67, "PBEsol": 4.38, "HSE06": 4.73, "DD-PBE0": 4.85}, "methods_spread_percent_of_r²SCAN's": 10, "methods_agree_on_the_cells'_order": true, "rates": {"about": "log₁₀ of the rate a second of such a move, from each method's mean barrier, with an assumed prefactor of 10¹³ a second, no field, and the film and the charge unchanged. An error of 0.2 eV is 1.5 powers of ten at 400 °C.", "100 °C": {"r²SCAN": -50.2, "r²SCAN+rVV10": -50.1, "PBEsol": -46.2, "HSE06": -50.9, "DD-PBE0": -52.5, "r²SCAN's_slowest_and_fastest_cells": [-56.6, -39.7]}, "400 °C": {"r²SCAN": -22.0, "r²SCAN+rVV10": -22.0, "PBEsol": -19.8, "HSE06": -22.4, "DD-PBE0": -23.3, "r²SCAN's_slowest_and_fastest_cells": [-25.6, -16.2]}}, "by_cell": {"cell 1": {"search": "5 paths that a learned potential proposed, 587 pulls (92 of them drawing together atoms of the film that had lost a bond) and 12 bands met 486 sites and 26 converged saddles, in 44,765 force calls, of which the last 6,528 gained little or nothing. It had gone on from a lower site that was found after it first ended.", "barrier_eV": {"r²SCAN": 5.16, "r²SCAN+rVV10": 5.13, "PBEsol": 4.7, "HSE06": 5.25, "DD-PBE0": 5.58}, "r²SCAN": {"lowest_site": {"film's_bonds_changed": {"broken": {"Si–O": 2, "C–H": 1}, "made": {"Si–C": 1, "Si–H": 1}}, "neighbours_Å": "O 2.03, O 2.05, O 2.38, O 2.44, O 2.45", "guest's_Bader_charge_e": 2.28, "cell's_moment_μB": 0, "film's_strain_energy_eV": 10.03, "atoms_within_3.6_Å_of_the_guest_xyz": "O 1.93 -0.63 0.10; O -1.40 -1.47 -0.27; O -0.35 1.21 -2.02; O -0.32 2.41 0.10; O 0.01 1.17 2.15; H -0.26 -1.15 2.85; Si -0.27 2.80 -1.50; Si -0.48 2.70 1.72; Si 0.31 0.10 3.43; Si -2.06 -2.82 -0.83"}, "highest_top": {"distance_from_the_lowest_site_Å": 4.7, "film's_bonds_changed_since_then": {"broken": {"Si–C": 1, "Si–H": 1}, "made": {"Si–O": 1, "C–H": 1}}, "neighbours_Å": "O 1.93, O 2.26, H 2.53, Si 2.91, O 3.06", "guest's_Bader_charge_e": 2.05, "cell's_moment_μB": 0, "highest_filled_level": {"over_the_film's_valence_edge_eV": 0.66, "share_on_the_guest": 0.11}, "lowest_empty_level": {"over_the_film's_valence_edge_eV": 3.65, "share_on_the_guest": 0.41}, "film's_strain_energy_eV": 8.32, "atoms_within_3.6_Å_of_the_guest_xyz": "O -1.73 0.64 -0.56; O -0.32 -0.54 -2.17; H 0.37 1.91 1.61; Si -1.30 0.91 -2.25; C -0.14 2.64 0.96; Si 0.31 2.75 -0.91; H 2.88 -0.68 -0.06; O 0.75 -2.96 -0.17; H -1.21 2.57 1.13; H -2.18 -2.07 -0.59; O 1.95 2.90 -0.84"}, "hops": [{"top_eV": 3.64, "neighbours_at_the_top_Å": "O 2.05, O 2.06, O 2.38, O 2.49, O 2.52, O 2.74", "next_site_eV": 1.73, "neighbours_there_Å": "O 2.02, O 2.38, O 2.43, O 2.51, O 2.54, O 2.61", "guest_moves_Å": 1.9, "film's_largest_move_Å": 4.7, "lesser_sites_passed": 3}, {"top_eV": 3.22, "top_is": "the highest point of a pull or a band, as no saddle converged", "neighbours_at_the_top_Å": "O 2.06, O 2.28, O 2.44, O 2.46, O 2.84, Si 2.85, O 2.97", "next_site_eV": 1.97, "neighbours_there_Å": "O 2.07, O 2.38, O 2.50, O 2.59, O 2.62, O 2.71, Si 2.86", "guest_moves_Å": 1.0, "film's_largest_move_Å": 2.9, "lesser_sites_passed": 1}, {"top_eV": 3.87, "top_is": "the highest point of a pull or a band, as no saddle converged", "neighbours_at_the_top_Å": "O 2.05, O 2.43, O 2.45, O 2.61, O 2.69, Si 2.85", "next_site_eV": 1.85, "neighbours_there_Å": "O 2.07, O 2.34, O 2.38, O 2.50, O 2.58, Si 2.80", "guest_moves_Å": 2.8, "film's_largest_move_Å": 2.0}, {"top_eV": 4.75, "top_is": "the highest point of a pull or a band, as no saddle converged", "neighbours_at_the_top_Å": "O 1.97, O 2.38, H 2.49, H 2.54, H 2.55, H 2.65", "next_site_eV": 3.44, "neighbours_there_Å": "O 2.03, O 2.25, C 2.49, H 2.56, Si 2.67, H 2.69", "guest_moves_Å": 3.5, "film's_largest_move_Å": 2.8, "lesser_sites_passed": 1}, {"top_eV": 5.16, "neighbours_at_the_top_Å": "O 1.93, O 2.26, H 2.53, Si 2.91, O 3.06", "next_site_eV": 3.6, "neighbours_there_Å": "O 1.82, O 2.48, O 2.57, O 2.58, H 2.68, O 2.75", "guest_moves_Å": 4.2, "film's_largest_move_Å": 5.7, "lesser_sites_passed": 7}, {"top_eV": 4.72, "neighbours_at_the_top_Å": "O 1.79, O 2.50, H 2.53, H 2.54, H 2.73", "next_site_eV": 3.85, "neighbours_there_Å": "O 1.88, O 2.28, O 2.29, O 2.53, H 2.81", "guest_moves_Å": 9.3, "film's_largest_move_Å": 6.6, "lesser_sites_passed": 5}], "film's_bonds_changed_at_the_end": {"broken": {"Si–C": 1, "Si–H": 1}, "made": {"Si–Si": 1, "Si–O": 1, "C–H": 1}}, "lasting_change_in_the_film_eV": -3.0}}, "cell 2": {"search": "7 paths that a learned potential proposed, 265 pulls (39 of them drawing together atoms of the film that had lost a bond) and 6 bands met 260 sites and 27 converged saddles, in 22,416 force calls, of which the last 7,958 gained little or nothing.", "barrier_eV": {"r²SCAN": 4.99, "r²SCAN+rVV10": 4.97, "PBEsol": 4.68, "HSE06": 5.02, "DD-PBE0": 5.07}, "r²SCAN": {"lowest_site": {"film's_bonds_changed": {"broken": {"Si–O": 3, "C–H": 1}, "made": {"Si–C": 1, "Si–H": 1, "Si–O": 1}}, "neighbours_Å": "O 2.06, O 2.09, O 2.45, O 2.47, O 2.47, O 2.54", "guest's_Bader_charge_e": 2.27, "cell's_moment_μB": 0, "film's_strain_energy_eV": 9.87, "atoms_within_3.6_Å_of_the_guest_xyz": "O 0.50 -1.70 1.04; O 1.72 1.01 -0.62; O -0.90 2.16 0.71; O -0.62 -1.91 -1.44; O 0.62 0.91 2.22; O 0.31 0.17 -2.51; Si 1.73 1.05 -2.22; H -2.88 -0.21 -1.17; Si 0.00 2.43 2.09; Si -0.26 -1.30 -2.95; Si 1.53 -2.36 2.07"}, "highest_top": {"distance_from_the_lowest_site_Å": 3.5, "film's_bonds_changed_since_then": {"broken": {"Si–H": 1}, "made": {"Si–O": 1}}, "neighbours_Å": "H 1.93, O 2.30, O 2.34, O 2.34, H 2.52, H 2.56, H 2.64, O 3.15", "guest's_Bader_charge_e": 2.2, "cell's_moment_μB": 0, "lowest_empty_level": {"over_the_film's_valence_edge_eV": 3.42, "share_on_the_guest": 0.6}, "film's_strain_energy_eV": 9.93, "atoms_within_3.6_Å_of_the_guest_xyz": "H -0.76 0.30 1.75; O 1.10 1.34 -1.51; O 2.06 0.85 0.73; O -0.90 0.08 -2.16; H -1.16 -2.24 0.07; H 0.41 -2.38 -0.85; H -2.61 -0.25 -0.23; C -0.69 -2.39 -0.91; Si 2.25 2.01 -0.49; Si 0.14 1.24 -2.84; O -1.21 2.86 -0.51; Si -1.42 -1.51 -2.40; H -0.74 2.28 2.37; C -3.44 -0.05 0.45; O 1.32 3.22 0.14; H -3.21 0.86 1.02"}, "hops": [{"top_eV": 2.03, "top_is": "the highest point of a pull or a band, as no saddle converged", "neighbours_at_the_top_Å": "O 2.08, O 2.21, O 2.34, O 2.42, O 2.43, O 2.45", "next_site_eV": 0.04, "neighbours_there_Å": "O 2.06, O 2.06, O 2.48, O 2.50, O 2.51, O 2.63", "guest_moves_Å": 0.8, "film's_largest_move_Å": 3.1, "lesser_sites_passed": 2}, {"top_eV": 4.99, "top_is": "the highest point of a pull or a band, as no saddle converged", "neighbours_at_the_top_Å": "H 1.93, O 2.30, O 2.34, O 2.34, H 2.52, H 2.56, H 2.64, O 3.15", "next_site_eV": 1.18, "neighbours_there_Å": "H 2.00, O 2.02, O 2.37, O 2.46, O 2.47, H 2.70, H 2.76", "guest_moves_Å": 3.5, "film's_largest_move_Å": 4.1, "lesser_sites_passed": 3}, {"top_eV": 3.0, "top_is": "the highest point of a pull or a band, as no saddle converged", "neighbours_at_the_top_Å": "H 1.94, O 2.03, O 2.42, O 2.47, O 2.66, O 3.12", "next_site_eV": 1.2, "neighbours_there_Å": "H 1.99, O 2.08, O 2.37, O 2.42, O 2.51, H 2.55, O 2.77, O 2.94", "guest_moves_Å": 3.1, "film's_largest_move_Å": 4.8}, {"top_eV": 3.98, "top_is": "the highest point of a pull or a band, as no saddle converged", "neighbours_at_the_top_Å": "H 1.93, O 2.05, O 2.27, H 2.34, H 2.38, O 2.49", "next_site_eV": 0.99, "neighbours_there_Å": "H 1.98, O 2.09, O 2.35, O 2.46, O 2.50, O 2.54", "guest_moves_Å": 1.5, "film's_largest_move_Å": 4.1, "lesser_sites_passed": 2}, {"top_eV": 3.68, "top_is": "the highest point of a pull or a band, as no saddle converged", "neighbours_at_the_top_Å": "H 1.91, O 1.99, O 2.48, H 2.57, H 2.57, H 2.72", "next_site_eV": 2.1, "neighbours_there_Å": "H 1.92, O 2.05, O 2.43, O 2.46, O 2.48, H 2.52", "guest_moves_Å": 1.3, "film's_largest_move_Å": 3.4, "lesser_sites_passed": 1}, {"top_eV": 4.27, "top_is": "the highest point of a pull or a band, as no saddle converged", "neighbours_at_the_top_Å": "H 1.97, O 2.19, O 2.35, H 2.50, H 2.64, O 2.65, O 2.69, O 2.69, O 3.14", "next_site_eV": 3.39, "neighbours_there_Å": "H 1.99, O 2.13, O 2.40, O 2.50, H 2.55, O 2.63, O 2.63", "guest_moves_Å": 3.9, "film's_largest_move_Å": 4.1, "lesser_sites_passed": 1}], "film's_bonds_changed_at_the_end": {"broken": {"Si–O": 1, "Si–H": 1}, "made": {"Si–O": 2}}, "lasting_change_in_the_film_eV": -0.31}}, "cell 3": {"search": "280 pulls (40 of them drawing together atoms of the film that had lost a bond) and 10 bands met 237 sites and 9 converged saddles, in 20,295 force calls, of which the last 8,175 gained little or nothing.", "barrier_eV": {"r²SCAN": 3.9, "r²SCAN+rVV10": 3.9, "PBEsol": 3.77, "HSE06": 3.92, "DD-PBE0": 3.9}, "r²SCAN": {"lowest_site": {"film's_bonds_changed": {"broken": {"Si–O": 2, "C–H": 1}, "made": {"Si–C": 1, "Si–H": 1}}, "neighbours_Å": "O 2.12, O 2.14, O 2.54, O 2.56, O 2.59, O 2.69", "guest's_Bader_charge_e": 2.33, "cell's_moment_μB": 0, "lowest_empty_level": {"over_the_film's_valence_edge_eV": 4.65, "share_on_the_guest": 0.49}, "film's_strain_energy_eV": 10.59, "atoms_within_3.6_Å_of_the_guest_xyz": "O -0.86 1.85 -0.59; O -0.39 -2.08 -0.35; O 0.13 1.36 2.15; O 1.37 0.08 -2.16; O 2.33 1.12 -0.11; O -1.99 0.07 1.81; H -2.20 -0.86 -1.71; H 0.29 -1.69 2.42; H 1.94 -1.58 1.69; H -1.53 0.56 -2.56; Si -1.52 1.54 2.41; Si 2.45 1.29 -1.76; C -2.10 -0.36 -2.68; C 1.31 -2.06 2.45; Si -1.98 2.92 -0.13; H 2.19 -2.64 -0.96"}, "highest_top": {"distance_from_the_lowest_site_Å": 9.2, "film's_bonds_changed_since_then": {"broken": {"Si–C": 1, "Si–H": 1}, "made": {"Si–O": 2}}, "neighbours_Å": "H 1.92, O 2.17, O 2.33, H 2.38, H 2.43, H 2.47, H 2.58, H 2.61, H 2.68", "guest's_Bader_charge_e": 2.08, "cell's_moment_μB": 0, "lowest_empty_level": {"over_the_film's_valence_edge_eV": 3.62, "share_on_the_guest": 0.41}, "film's_strain_energy_eV": 8.01, "atoms_within_3.6_Å_of_the_guest_xyz": "H -0.32 1.82 0.52; O 2.10 0.20 -0.48; O 1.46 -0.24 1.79; H -0.44 1.60 -1.70; H -1.47 -1.18 1.54; H -1.49 0.63 1.86; H -1.09 -2.08 -1.07; C 0.44 1.22 -2.23; H 0.27 0.19 -2.59; C -2.08 -0.28 1.66; H -2.18 -0.65 -1.42; H -2.72 -0.14 0.79; H 1.35 -2.01 -1.58; C -1.91 -1.68 -1.68; Si 2.16 1.66 -1.42; Si 2.91 0.37 1.02; H -1.58 -1.69 -2.71"}, "hops": [{"top_eV": 3.27, "neighbours_at_the_top_Å": "O 2.03, O 2.33, H 2.40, H 2.41, O 2.46, H 2.51, H 2.67, H 2.76", "next_site_eV": 0.83, "neighbours_there_Å": "O 2.02, O 2.07, O 2.48, H 2.61, O 2.63, H 2.65", "guest_moves_Å": 1.3, "film's_largest_move_Å": 2.6}, {"top_eV": 2.6, "top_is": "the highest point of a pull or a band, as no saddle converged", "neighbours_at_the_top_Å": "O 2.02, O 2.28, H 2.33, O 2.42, H 2.48, H 2.56, H 2.63, H 2.63", "next_site_eV": 0.57, "neighbours_there_Å": "O 2.01, O 2.06, H 2.44, O 2.46, O 2.49, H 2.62, H 2.79", "guest_moves_Å": 1.7, "film's_largest_move_Å": 3.7, "lesser_sites_passed": 2}, {"top_eV": 3.79, "top_is": "the highest point of a pull or a band, as no saddle converged", "neighbours_at_the_top_Å": "H 1.95, O 2.09, O 2.35, O 2.43, H 2.58, H 2.59", "next_site_eV": 0.76, "neighbours_there_Å": "H 1.95, O 2.05, O 2.43, O 2.47, O 2.50", "guest_moves_Å": 1.9, "film's_largest_move_Å": 4.7}, {"top_eV": 2.4, "top_is": "the highest point of a pull or a band, as no saddle converged", "neighbours_at_the_top_Å": "H 1.96, C 2.29, H 2.44, H 2.46, H 2.48, H 2.50, H 2.52, H 2.64", "next_site_eV": 0.13, "neighbours_there_Å": "H 1.98, O 2.33, O 2.38, C 2.40, O 2.45, O 2.47", "guest_moves_Å": 5.8, "film's_largest_move_Å": 6.4, "lesser_sites_passed": 5}, {"top_eV": 3.67, "top_is": "the highest point of a pull or a band, as no saddle converged", "neighbours_at_the_top_Å": "H 1.91, H 2.35, C 2.42, H 2.46, H 2.56, H 2.65, H 2.65, H 2.76, O 2.93", "next_site_eV": 1.02, "neighbours_there_Å": "H 1.96, C 2.35, O 2.44, O 2.44, O 2.50, O 2.50", "guest_moves_Å": 4.9, "film's_largest_move_Å": 6.4, "lesser_sites_passed": 7}, {"top_eV": 3.9, "neighbours_at_the_top_Å": "H 1.92, O 2.17, O 2.33, H 2.38, H 2.43, H 2.47, H 2.58, H 2.61, H 2.68", "next_site_eV": 2.02, "neighbours_there_Å": "H 1.97, O 2.02, H 2.29, H 2.39, H 2.40, H 2.42, O 2.48, H 2.70", "guest_moves_Å": 5.0, "film's_largest_move_Å": 6.0, "lesser_sites_passed": 3}], "film's_bonds_changed_at_the_end": {"broken": {"Si–O": 1, "Si–C": 1, "Si–H": 1}, "made": {"Si–C": 1, "Si–O": 2}}, "lasting_change_in_the_film_eV": -2.25}}}, "doubts": ["Some of these results are doubtful; see the notes after them."], "notes_on_the_results": {"doubts": ["The highest top in cell 2 is the highest point of a pull or a band, as no saddle converged, so it's rough.", "In cell 2 a clearly lower chain goes 9.5 Å, so the barrier depends much on the distance that is asked.", "In the single step over the highest top in cell 3, one of the film's atoms moves 2.0 Å, and the guest only 0.2 Å. That may be what frees the guest, or a lower chain may avoid it."]}, "run_times": ["further relaxations at one charge, in r²SCAN at the searches' cutoff, in our DFT code, 3 runs (144 atoms): 2,034 to 4,229 s each on 8 vCPUs (Intel Xeon).", "a stretch of the search for hops, in r²SCAN at the searches' cutoff, in our DFT code, 11 runs (144 atoms): 3,186 to 8,287 s each on 16 vCPUs (AMD EPYC, AMD EPYC 9755, Intel Xeon, Intel Xeon 6975P-C).", "searches for saddles and their ends with a learned potential, and not DFT, 8 runs (144 atoms): 602 to 1,270 s each on one shared H100.", "relaxations of the film with the guest taken out, in r²SCAN at the searches' cutoff, in our DFT code, 4 runs (143 atoms): 482 to 2,244 s each on 4 vCPUs (AMD EPYC 9755, Intel Xeon).", "single points in r²SCAN, with the search for lower states, in our DFT code, 13 runs (143 to 144 atoms): 60 to 1,180 s each on 8 vCPUs (AMD EPYC, AMD EPYC 9755, Intel Xeon).", "a stretch of the search for hops, in r²SCAN at the searches' cutoff, in our DFT code, 2 runs (144 atoms): 339 to 2,702 s each on one H100.", "saddles from proposed paths, in r²SCAN at the searches' cutoff, in our DFT code (144 atoms): 136 s on one H100.", "single points in r²SCAN, then r²SCAN+rVV10, then PBEsol, with the search for lower states, in our DFT code, 7 runs (144 atoms): 131 to 294 s each on 8 vCPUs (AMD EPYC, AMD EPYC 9755).", "single points in HSE06, then DD-PBE0, with the search for lower states, in our DFT code, 7 runs (144 atoms): 27 to 39 s each on one H100.", "saddles from proposed paths, in r²SCAN at the searches' cutoff, in our DFT code (144 atoms): 14,501 s on 8 vCPUs (Intel Xeon)."]}